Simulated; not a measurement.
{"series": "Capture at the levels of v_Ti in tetragonal SrTiO₃", "what_changes": "the charge", "about": "These values are gathered from the members' own records, and the series may have further members that aren't given here. A pair of members is compared in the methods that have both. The methods disagree on it if two put it in opposite orders, each by more than any stated margin, and it's otherwise too close to tell if one is within that margin. Signs are counted likewise. A percentage is null where the mean size is within the margin. Agreement between methods doesn't show that they're right.", "quantities": [{"quantity": "the level above the valence band, in eV", "methods_and_checks": ["DFT, in supercells of 120 to 224 sites, with the screened hybrid HSE06, r²SCAN with 1/ε∞ of exact exchange (DD-r²SCAN), the middle-range hybrid HISS and plain r²SCAN. Each has its own band edges and its own curves, along the line between the two charges' minima. A small v is a vacancy. HSE06's levels passed their lab check, missing 55 measured ones, mostly in Si, Ge and GaN, by 0.13 eV on average (10% of the gap), while HISS's and r²SCAN's failed it. HSE06's differences within a host missed by 0.14 eV, nearly their own mean size, its only three in oxides were about 0.4 eV too shallow, and no gate oxide or silicon nitride was checked."], "members": [{"member": "(-2/-3)", "note": "-2 is never the stable charge. -3 is never the stable charge. Its own record has further notes.", "HSE06": 1.53, "DD-r²SCAN": 1.49, "HISS": 1.99, "r²SCAN": 0.56}, {"member": "(-3/-4)", "note": "-3 is never the stable charge. Its own record has further notes. It's outside the gap in r²SCAN.", "HSE06": 0.56, "DD-r²SCAN": 0.79, "HISS": 1.01, "r²SCAN": -0.04}], "agreement": {"margin": 0.03, "all methods": {"on_each_member's_sign": {"agree": 1, "disagree": 1}, "on_each_pair's_order": {"agree": 1, "disagree": 0}}, "DD-r²SCAN against HSE06": {"on_each_member's_sign": {"disagree": 0}, "on_each_pair's_order": {"agree": 1, "disagree": 0}, "mean_difference": 0.095, "mean_absolute_difference_as_percent_of_the_mean_size": 12.9, "mean_absolute_difference_in_changes_between_members_as_percent_of_their_mean_size": 27.8}, "HISS against HSE06": {"on_each_member's_sign": {"disagree": 0}, "on_each_pair's_order": {"agree": 1, "disagree": 0}, "mean_difference": 0.455, "mean_absolute_difference_as_percent_of_the_mean_size": 43.5, "mean_absolute_difference_in_changes_between_members_as_percent_of_their_mean_size": 1.0}, "r²SCAN against HSE06": {"on_each_member's_sign": {"agree": 1, "disagree": 1}, "on_each_pair's_order": {"agree": 1, "disagree": 0}, "mean_difference": -0.785, "mean_absolute_difference_as_percent_of_the_mean_size": 75.1, "mean_absolute_difference_in_changes_between_members_as_percent_of_their_mean_size": 38.1}}}, {"quantity": "the mean of the two charges' relaxation energies, in eV", "methods_and_checks": ["DFT, in supercells of 120 to 224 sites, with the screened hybrid HSE06, r²SCAN with 1/ε∞ of exact exchange (DD-r²SCAN), the middle-range hybrid HISS and plain r²SCAN. Each has its own band edges and its own curves, along the line between the two charges' minima. A small v is a vacancy. These missed their lab check: 20 in HSE06, mostly in GaN, were too large by 0.17 eV on average (53% of their mean), as an offset and not a factor, though changes within a host were good to 28%."], "members": [{"member": "(-2/-3)", "note": "-2 is never the stable charge. -3 is never the stable charge. Its own record has further notes. HSE06's, DD-r²SCAN's, HISS's and r²SCAN's rest on an extended curve. In HSE06, DD-r²SCAN and r²SCAN the relaxation energy of v_Ti(-2) is from a calculated point that the curves leave out, where the carrier has partly spread.", "HSE06": 3.35, "DD-r²SCAN": 3.36, "HISS": 4.19}, {"member": "(-3/-4)", "note": "-3 is never the stable charge. Its own record has further notes. HSE06's, DD-r²SCAN's, HISS's and r²SCAN's rest on an extended curve.", "HSE06": 1.63, "DD-r²SCAN": 1.64, "HISS": 1.79}]}, {"quantity": "the classical barrier to capturing an electron, in eV, where the level is in the gap and the curves give one under 2.5", "methods_and_checks": ["DFT, in supercells of 120 to 224 sites, with the screened hybrid HSE06, r²SCAN with 1/ε∞ of exact exchange (DD-r²SCAN), the middle-range hybrid HISS and plain r²SCAN. Each has its own band edges and its own curves, along the line between the two charges' minima. A small v is a vacancy. These missed their lab check: half of 16 in HSE06 were 0.12 to 2.3 eV where the measured activation energy is under 0.09, so a high one doesn't show that the real capture is slow."], "members": [{"member": "(-2/-3)", "note": "-2 is never the stable charge. -3 is never the stable charge. Its own record has further notes. HSE06's, DD-r²SCAN's, HISS's and r²SCAN's rest on an extended curve."}, {"member": "(-3/-4)", "note": "-3 is never the stable charge. Its own record has further notes."}]}, {"quantity": "the classical barrier to capturing a hole, in eV, where the level is in the gap and the curves give one under 2.5", "methods_and_checks": ["DFT, in supercells of 120 to 224 sites, with the screened hybrid HSE06, r²SCAN with 1/ε∞ of exact exchange (DD-r²SCAN), the middle-range hybrid HISS and plain r²SCAN. Each has its own band edges and its own curves, along the line between the two charges' minima. A small v is a vacancy. These missed their lab check: half of 16 in HSE06 were 0.12 to 2.3 eV where the measured activation energy is under 0.09, so a high one doesn't show that the real capture is slow."], "members": [{"member": "(-2/-3)", "note": "-2 is never the stable charge. -3 is never the stable charge. Its own record has further notes. DD-r²SCAN's and r²SCAN's rest on an extended curve."}, {"member": "(-3/-4)", "note": "-3 is never the stable charge. Its own record has further notes. HSE06's, DD-r²SCAN's and HISS's rest on an extended curve.", "HISS": 0.08}]}]}